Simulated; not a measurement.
{"formula": "GaN", "space_group": "P6_3mc", "property": "a dopant's or impurity's charge states, levels and formation energy", "of": {"defect": "Au on Ga's site"}, "series": ["Guests on Ga's site in GaN (P6_3mc)", "Au on Ga's site in different crystals"], "results": {"r²SCAN": {"method": {"name": "r²SCAN supercell at one k-point, searched from several starting structures in PBEsol, corrected for its size, and set against HSE06's band edges, with the energies of the states that are stable or nearly so from a larger supercell of 140 atoms", "program": "VASP 6.6.1 for the supercells and the alignment of the band edges, and our DFT code for the host's permittivities, gap in HSE06 and competing phases, with our own scripts for the search, the relaxations and the size correction", "known_error": "As it's run here, against 33 measured levels of 4d and 5d metals on a site (21 in Si or Ge), this method was 0.18 eV off on average, or 14% of the gap (35% at worst), and mostly too high, where guessing mid-gap is 26% off. Any that it didn't find in the gap (5) count as at its edge. That passed our mark. The tests of the method as it's run here weren't blind: the calculation, and our rules for which values count, were refined after results on those cases had been seen, though nothing was fitted to them. Formation energies were checked only for 8 interstitial 3d metals in Si, and were 0.43 eV (16%) from measured ones on average, and mostly too low.", "formation_energies": "They are VASP's, all lowered by 0.02 eV, which is our DFT code's difference from it on single points at a charge of 0, each with its own elements. That is because VASP's PAW files here are lighter."}, "values": {"host_band_gap_in_HSE06_eV": 3.21, "stable_charges": [1, 0, -1, -2], "transition_levels": [{"charges": "+1/0", "above_valence_band_eV": 1.0, "below_conduction_band_eV": 2.21}, {"charges": "0/-1", "above_valence_band_eV": 1.7, "below_conduction_band_eV": 1.51}, {"charges": "-1/-2", "above_valence_band_eV": 2.35, "below_conduction_band_eV": 0.87}], "formation_energy_with_fermi_level_at_valence_band_top_eV": {"+2": 5.62, "+1": 5.38, "0": 6.38, "-1": 8.08, "-2": 10.43}, "formation_energy_with_fermi_level_in_mid_gap_eV": 6.38, "growth_for_these_energies": {"favours_the_defect": "most", "chemical_potentials_from_elements_at_0_K_eV": {"Au": -0.17, "Ga": -0.27}, "in_equilibrium_with": ["N₂ gas at 1000 K and 1 bar", "solid AuGa from the Materials Project"]}, "unpaired_electrons": {"+1": 3, "0": null, "-1": 1, "-2": 0}, "capture_of_a_carrier": {"charge_before": -1, "captures": "hole", "zero_phonon_line_eV": 1.7, "relaxation_energy_eV": 0.39, "mean_phonon_energy_meV": 53, "huang_rhys_factor": 7.4, "classical_barrier_to_nonradiative_capture_eV": 1.1, "emission_peak_if_radiative_eV": 1.31, "emission_width_at_300_K_eV": 0.38}}, "bader_charges": {"method": "Bader's partition of r²SCAN's density in our DFT code, on VASP's structures and spins, in units of e. They are usually much smaller than formal charges.", "by_the_cell's_charge": {"+1": {"guest": 0.71, "atom_that_it_replaces": 1.67, "nearest_neighbours": [{"element": "N", "count": 4, "mean_charge": -1.37, "in_the_perfect_crystal": -1.67}]}, "0": {"guest": 0.55, "atom_that_it_replaces": 1.67, "nearest_neighbours": [{"element": "N", "count": 4, "mean_charge": -1.44, "in_the_perfect_crystal": -1.67}]}, "−1": {"guest": 0.38, "atom_that_it_replaces": 1.67, "nearest_neighbours": [{"element": "N", "count": 4, "mean_charge": -1.53, "in_the_perfect_crystal": -1.67}]}, "−2": {"guest": 0.14, "atom_that_it_replaces": 1.67, "nearest_neighbours": [{"element": "N", "count": 4, "mean_charge": -1.59, "in_the_perfect_crystal": -1.67}]}}}, "second_code": {"method": "Our DFT code repeated the stable states in r²SCAN as single points on VASP's structures and spins, with its own PAW files and its own energies of the elements. It then searched each for a lower electronic state, with the spin free and the atoms held. The structures, the band edges, any change in a larger supercell and any hydrogen-like estimate are taken from the first calculation, so those aren't checked.", "levels_above_valence_band": {"(+1/0)": {"VASP_eV": 1.0, "dft_eV": 1.01, "difference_as_percent_of_the_gap": 0.2}, "(0/−1)": {"VASP_eV": 1.7, "dft_eV": 1.69, "difference_as_percent_of_the_gap": -0.3}, "(−1/−2)": {"VASP_eV": 2.35, "dft_eV": 2.34, "difference_as_percent_of_the_gap": -0.3}}, "formation_energy_from_the_elements_in_mid_gap": {"VASP_eV": 6.5, "dft_eV": 6.47, "difference_as_percent": -0.3}, "search_by_charge": {"+1": "It found no state more than 0.05 eV lower.", "0": "It found no state more than 0.05 eV lower.", "−1": "It found no state more than 0.05 eV lower.", "−2": "It found no state more than 0.05 eV lower."}}, "g0w0": {"method": "Our DFT code ran G₀W₀ from r²SCAN, without spin–orbit coupling, on the host's own cell, with a k-mesh of 5×5×3, and on the defect's closed shells, with the supercell's 72 sites and one k-point. A closed shell's quasiparticle gives the level with the atoms held, and our own code corrects that for the cell's size, taking its charge as a point. VASP's energy of the relaxation that follows is added where an electron leaves, and subtracted where one arrives. A level that takes several electrons at once is the mean of its steps. These levels weren't converged in the cell's size or checked against measurements, and a d or f level can depend strongly on the functional from which G₀W₀ starts.", "host's_gap_eV": 3.54, "levels": {"(−1/−2)": {"r²SCAN's_level_as_percent_of_HSE06's_gap": 73, "G₀W₀'s_level_above_its_valence_band_eV": 2.37, "as_percent_of_its_gap": 67, "steps": [{"from_charge": -2, "to_charge": -1, "G₀W₀'s_level_with_the_atoms_held_eV": 2.14, "r²SCAN's_relaxation_energy_eV": 0.43, "change_in_a_larger_supercell_eV": -0.2}]}}}}, "HSE06": {"method": {"name": "HSE06 supercell at one k-point, with the atoms relaxed from where r²SCAN left them after a search in PBEsol, and also from where the other hybrid did, and corrected for its size, with r²SCAN's changes of energy in a larger supercell of 140 atoms", "program": "Our DFT code, after the semilocal runs in VASP 6.6.1, with our own scripts for the search, the relaxations and the size correction", "known_error": "As it's run here, against 33 measured levels of 4d and 5d metals on a site (21 in Si or Ge), this method was 0.12 eV off on average, or 10% of the gap (32% at worst), and mostly too high, where guessing mid-gap is 26% off. Any that it didn't find in the gap (6) count as at its edge. That passed our mark. The tests of the method as it's run here weren't blind: the calculation, and our rules for which values count, were refined after results on those cases had been seen, though nothing was fitted to them."}, "values": {"host_band_gap_eV": 3.21, "stable_charges": [1, 0, -1, -2], "transition_levels": [{"charges": "+1/0", "above_valence_band_eV": 0.83, "below_conduction_band_eV": 2.38}, {"charges": "0/-1", "above_valence_band_eV": 1.55, "below_conduction_band_eV": 1.67}, {"charges": "-1/-2", "above_valence_band_eV": 2.2, "below_conduction_band_eV": 1.01}], "capture_of_a_carrier": {"charge_before": 0, "captures": "electron", "zero_phonon_line_eV": 1.67, "relaxation_energy_eV": 0.41, "mean_phonon_energy_meV": 68, "huang_rhys_factor": 6.0, "classical_barrier_to_nonradiative_capture_eV": 0.96, "emission_peak_if_radiative_eV": 1.26, "emission_width_at_300_K_eV": 0.42}}}, "DD-RSH-CAM": {"method": {"name": "DD-RSH-CAM supercell at one k-point, with the atoms relaxed from where r²SCAN left them after a search in PBEsol, and also from where the other hybrid did, and corrected for its size, with r²SCAN's changes of energy in a larger supercell of 140 atoms", "program": "Our DFT code, after the semilocal runs in VASP 6.6.1, with our own scripts for the search, the relaxations and the size correction", "known_error": "As it's run here, against 31 measured levels of 4d and 5d metals on a site (21 in Si or Ge), this method was 0.17 eV off on average, or 13% of the gap (32% at worst), and mostly too high, where guessing mid-gap is 25% off. Any that it didn't find in the gap (6) count as at its edge. That passed our mark. It gave no value for 2 more. The tests of the method as it's run here weren't blind: the calculation, and our rules for which values count, were refined after results on those cases had been seen, though nothing was fitted to them."}, "values": {"host_band_gap_eV": 3.63, "stable_charges": [1, 0, -1, -2], "transition_levels": [{"charges": "+1/0", "above_valence_band_eV": 1.25, "below_conduction_band_eV": 2.38}, {"charges": "0/-1", "above_valence_band_eV": 1.93, "below_conduction_band_eV": 1.71}, {"charges": "-1/-2", "above_valence_band_eV": 2.57, "below_conduction_band_eV": 1.07}], "capture_of_a_carrier": {"charge_before": -1, "captures": "hole", "zero_phonon_line_eV": 1.93, "relaxation_energy_eV": 0.46, "mean_phonon_energy_meV": 59, "huang_rhys_factor": 7.8, "classical_barrier_to_nonradiative_capture_eV": 1.17, "emission_peak_if_radiative_eV": 1.47, "emission_width_at_300_K_eV": 0.43}}}}, "agreement": "The functionals r²SCAN, HSE06 and DD-RSH-CAM agree that this defect can turn positive (a donor level) or negative (an acceptor level), and that it is stable at a charge of +1, 0, −1 and −2. A level counts here however deep it is, and needn't dope the crystal. Of the levels that can be compared, (+1/0) differs most: r²SCAN, HSE06 and DD-RSH-CAM put it 31%, 26% and 34% of the way up their gaps, and differ by 8% of the gap. These results aren't independent: the hybrids start from r²SCAN's structures and spins, or from each other's, and try no other charge, and r²SCAN takes HSE06's band edges.", "formation_energy_from_the_elements_in_mid_gap": {"about": "The guest comes from its element at 0 K, and any atom that it replaces returns to its own, so no compound limits their chemical potentials. The Fermi level is in the middle of HSE06's gap, and each method has its own lowest charge there. The elements have r²SCAN's structures and magnetic orders in each method, but for weak moments and moves worth under 0.05 eV, and any change that r²SCAN found in a larger supercell is added in each. Unless it's noted otherwise, the r²SCAN and rev-vdW-DF2 values are VASP's, shifted by our DFT code's difference from it on single points in r²SCAN. The HSE06 value comes from the same code and supercells as its levels, with no dispersion forces. The rev-vdW-DF2 value comes from single points in VASP on r²SCAN's structures and spins, at each charge within 0.5 eV of the lowest in r²SCAN. HSE06's and rev-vdW-DF2's formation energies haven't been checked against measurements. The charge in mid-gap is 0 in r²SCAN, −1 in HSE06, 0 in rev-vdW-DF2.", "r²SCAN": {"program": "VASP, shifted towards our DFT code", "charge": 0, "energy_eV": 6.47}, "HSE06": {"program": "our DFT code", "charge": -1, "energy_eV": 6.74, "by_charge_with_fermi_level_at_valence_band_top_eV": {"+1": 5.96, "0": 6.79, "−1": 8.34, "−2": 10.54}}, "rev-vdW-DF2": {"program": "VASP, shifted towards our DFT code", "charge": 0, "energy_eV": 6.24}, "agreement": {"on_the_sign": "they agree", "spread_eV": 0.5, "spread_as_percent_of_the_mean_size": 8}}, "explaining_quantities": {"about": "These are for the first supercell, and the charges that came out stable, except those whose energy is only an estimate. Each functional relaxes from the last one's structure, and stops once it's predicted to gain under 8 meV more (16 in r²SCAN, after its first step), so distances may be a few hundredths of an Å off its own minimum, or still the last one's. One k-point can split bonds that should be equal, by as much as 6% for a soft centre in a narrow gap, and so a splitting of that size doesn't show a real distortion. A guest's move off its site may be false too. Orbitals are Kohn–Sham ones at the supercell's one k-point, which misses the band edges, and count from that functional's own valence-band top with no correction for the cell's charge, so they aren't transition levels. The nearest atoms needn't all be bonded.", "host_band_edges_on_r²SCAN's_structure_with_the_mean_potentials_aligned": {"r²SCAN": {"valence_band_top_eV": 0.0, "conduction_band_bottom_eV": 2.33}, "HSE06": {"valence_band_top_eV": -0.56, "conduction_band_bottom_eV": 2.65}}, "host_static_permittivity_in_r²SCAN_principal_values": [9.6, 9.6, 10.6], "r²SCAN": {"moments_and_shares": "within VASP's atomic spheres", "nearest_atoms_of_the_replaced_atom_Å": {"N": [1.95, 1.95, 1.95, 1.95]}, "by_charge": {"+1": {"nearest_atoms_Å": {"N": [2.12, 2.13, 2.13, 2.14]}, "guest_off_its_site_Å": 0.03, "largest_move_of_a_host_atom_Å": 0.19, "the_cell's_moment_μB": 3, "moment_on_the_guest_μB": 0.74, "highest_filled_orbital": {"eV": -0.07, "percent_on_the_guest": 15}, "lowest_empty_orbital": {"eV": 0.66, "percent_on_the_guest": 37}}, "0": {"is_settled": false, "nearest_atoms_Å": {"N": [2.12, 2.12, 2.21, 2.22]}, "guest_off_its_site_Å": 0.22, "largest_move_of_a_host_atom_Å": 0.3, "the_cell's_moment_μB": 2, "moment_on_the_guest_μB": 0.53, "highest_filled_orbital": {"eV": 0.47, "percent_on_the_guest": 38}, "lowest_empty_orbital": {"eV": 1.06, "percent_on_the_guest": 39}}, "-1": {"nearest_atoms_Å": {"N": [2.1, 2.1, 2.31, 2.34]}, "guest_off_its_site_Å": 0.37, "largest_move_of_a_host_atom_Å": 0.38, "the_cell's_moment_μB": 1, "moment_on_the_guest_μB": 0.28, "highest_filled_orbital": {"eV": 1.01, "percent_on_the_guest": 36}, "lowest_empty_orbital": {"eV": 1.51, "percent_on_the_guest": 39}}, "-2": {"nearest_atoms_Å": {"N": [2.15, 2.16, 2.37, 2.42]}, "guest_off_its_site_Å": 0.44, "largest_move_of_a_host_atom_Å": 0.47, "the_cell's_moment_μB": 0, "highest_filled_orbital": {"eV": 1.42, "percent_on_the_guest": 36}, "lowest_empty_orbital": {"eV": 3.48, "percent_on_the_guest": 2}}}}, "HSE06": {"moments_and_shares": "Hirshfeld's and Voronoi's, in our DFT code", "nearest_atoms_of_the_replaced_atom_Å": {"N": [1.95, 1.95, 1.95, 1.95]}, "by_charge": {"+1": {"nearest_atoms_Å": {"N": [2.11, 2.12, 2.12, 2.12]}, "guest_off_its_site_Å": 0.02, "largest_move_of_a_host_atom_Å": 0.18, "the_cell's_moment_μB": 3, "moment_on_the_guest_μB": 0.85, "highest_filled_orbital": {"eV": -0.17, "percent_on_the_guest": 8}, "lowest_empty_orbital": {"eV": 1.44, "percent_on_the_guest": 30}}, "0": {"nearest_atoms_Å": {"N": [2.1, 2.1, 2.2, 2.21]}, "guest_off_its_site_Å": 0.21, "largest_move_of_a_host_atom_Å": 0.27, "the_cell's_moment_μB": 2, "moment_on_the_guest_μB": 0.61, "highest_filled_orbital": {"eV": 0.45, "percent_on_the_guest": 28}, "lowest_empty_orbital": {"eV": 1.86, "percent_on_the_guest": 32}}, "-1": {"nearest_atoms_Å": {"N": [2.08, 2.09, 2.28, 2.32]}, "guest_off_its_site_Å": 0.33, "largest_move_of_a_host_atom_Å": 0.35, "the_cell's_moment_μB": 1, "moment_on_the_guest_μB": 0.36, "highest_filled_orbital": {"eV": 1.01, "percent_on_the_guest": 26}, "lowest_empty_orbital": {"eV": 2.31, "percent_on_the_guest": 35}}, "-2": {"nearest_atoms_Å": {"N": [2.13, 2.13, 2.36, 2.4]}, "guest_off_its_site_Å": 0.39, "largest_move_of_a_host_atom_Å": 0.42, "the_cell's_moment_μB": 0, "highest_filled_orbital": {"eV": 1.45, "percent_on_the_guest": 31}, "lowest_empty_orbital": {"eV": 4.37, "percent_on_the_guest": 2}}}}, "DD-RSH-CAM": {"moments_and_shares": "Hirshfeld's and Voronoi's, in our DFT code", "nearest_atoms_of_the_replaced_atom_Å": {"N": [1.95, 1.95, 1.95, 1.95]}, "by_charge": {"+1": {"nearest_atoms_Å": {"N": [2.13, 2.13, 2.14, 2.14]}, "guest_off_its_site_Å": 0.02, "largest_move_of_a_host_atom_Å": 0.2, "the_cell's_moment_μB": 3, "moment_on_the_guest_μB": 0.76, "highest_filled_orbital": {"eV": -0.23, "percent_on_the_guest": 5}, "lowest_empty_orbital": {"eV": 2.2, "percent_on_the_guest": 27}}, "0": {"nearest_atoms_Å": {"N": [2.11, 2.11, 2.22, 2.23]}, "guest_off_its_site_Å": 0.21, "largest_move_of_a_host_atom_Å": 0.28, "the_cell's_moment_μB": 2, "moment_on_the_guest_μB": 0.55, "highest_filled_orbital": {"eV": 0.52, "percent_on_the_guest": 25}, "lowest_empty_orbital": {"eV": 2.59, "percent_on_the_guest": 30}}, "-1": {"nearest_atoms_Å": {"N": [2.14, 2.17, 2.17, 2.35]}, "guest_off_its_site_Å": 0.2, "largest_move_of_a_host_atom_Å": 0.37, "the_cell's_moment_μB": 1, "moment_on_the_guest_μB": 0.36, "highest_filled_orbital": {"eV": 1.0, "percent_on_the_guest": 25}, "lowest_empty_orbital": {"eV": 3.02, "percent_on_the_guest": 35}}, "-2": {"nearest_atoms_Å": {"N": [2.16, 2.17, 2.36, 2.39]}, "guest_off_its_site_Å": 0.35, "largest_move_of_a_host_atom_Å": 0.43, "the_cell's_moment_μB": 0, "highest_filled_orbital": {"eV": 1.46, "percent_on_the_guest": 29}, "lowest_empty_orbital": {"eV": 4.89, "percent_on_the_guest": 2}}}}}, "structure": {"host": {"relaxed_in": "r²SCAN", "relaxed_by": "our DFT code", "cell": {"a": 3.184, "c": 5.184}, "sites": [["Ga", "2b", "1/3", "2/3", 0], ["N", "2b", "1/3", "2/3", 0.3768]], "starting_structure": "a calculated one from the Materials Project"}, "defect_in_r²SCAN": {"supercell_vectors_Å": [[9.552, 0.0, 0.0], [4.776, 8.272, 0.0], [0.0, 0.0, 10.369]], "the_16_nearest_atoms_from_the_guest_by_charge_Å": {"+1": [["N", -1.73, -1.0, -0.72], ["N", 0.02, 0.0, 2.13], ["N", 0.03, 2.01, -0.72], ["N", 1.76, -0.99, -0.71], ["Ga", -3.2, 0.03, 0.0], ["Ga", -1.57, -2.8, 0.0], ["Ga", -1.6, 2.79, 0.0], ["Ga", -1.62, -0.94, 2.62], ["Ga", 1.62, -2.79, 0.0], ["Ga", 0.02, 1.89, 2.62], ["Ga", 1.65, -0.94, 2.62], ["N", 0.01, 0.0, -3.24], ["Ga", 1.65, 2.78, 0.0], ["Ga", 3.24, 0.03, 0.0], ["Ga", -1.59, -0.93, -2.67], ["Ga", 0.02, 1.86, -2.67]], "0, not settled": [["N", -0.22, 0.15, 2.1], ["N", 1.64, -0.97, -0.93], ["N", -0.15, 2.05, -0.8], ["N", -1.85, -0.91, -0.83], ["Ga", 1.42, -0.82, 2.49], ["Ga", 3.05, 0.08, -0.14], ["Ga", 1.46, -2.71, -0.14], ["Ga", 1.46, 2.85, -0.11], ["Ga", -1.74, -2.69, -0.12], ["Ga", -1.8, -0.84, 2.52], ["Ga", -0.18, 1.99, 2.53], ["Ga", 1.47, -0.87, -2.81], ["Ga", -3.33, 0.1, -0.11], ["Ga", -0.15, 1.9, -2.74], ["Ga", -1.76, 2.84, -0.11], ["Ga", -1.74, -0.85, -2.76]], "-1": [["N", 0.31, 0.19, 2.07], ["N", -1.57, -0.89, -1.09], ["N", 1.93, -0.86, -0.95], ["N", 0.2, 2.13, -0.95], ["Ga", -1.35, -0.76, 2.36], ["Ga", -1.37, -2.62, -0.27], ["Ga", -2.97, 0.14, -0.28], ["Ga", 1.88, -0.79, 2.41], ["Ga", 0.24, 2.04, 2.4], ["Ga", 1.81, -2.61, -0.25], ["Ga", -1.37, 2.9, -0.25], ["Ga", -1.39, -0.79, -2.95], ["Ga", 3.38, 0.14, -0.25], ["N", -1.36, -2.6, 1.69], ["N", -2.94, 0.14, 1.69], ["Ga", 1.79, 2.88, -0.25]], "-2": [["N", -0.36, 0.14, 2.11], ["N", 1.56, -0.97, -1.14], ["N", -0.3, 2.12, -1.03], ["N", -2.01, -0.88, -1.02], ["Ga", 1.28, -0.8, 2.28], ["Ga", 2.88, 0.1, -0.32], ["Ga", 1.3, -2.64, -0.32], ["Ga", -0.31, 1.99, 2.34], ["Ga", 1.28, 2.85, -0.31], ["Ga", -1.94, -0.82, 2.34], ["Ga", -1.88, -2.61, -0.32], ["N", 2.9, 0.1, 1.65], ["Ga", 1.31, -0.82, -2.98], ["N", 1.3, -2.66, 1.65], ["Ga", -1.86, 2.85, -0.32], ["Ga", -3.44, 0.1, -0.32]]}}}, "notes": {"on all the methods": ["Charges from +2 to −2 were calculated, in a supercell of 72 atoms whose images lie 9.6 Å apart. There, at one mean-value k-point, away from Γ, VASP relaxed 60 defect structures with PBEsol, and then, with r²SCAN, the best at each charge that the defect held. A relaxation stops, often at its first step in the second functional, once it is predicted to gain under 4 meV more in the first or 8 meV in the second (16 after its first step), and that gain is counted. One that runs out of steps may have up to 50 meV left. The size correction (after Kumagai and Oba) uses a static permittivity of 9.6 to 10.6 by axis. Of the structures in PBEsol, 36 began from random distortions, at charges of +2, +1, 0, −1 and −2. Where PBEsol left other forms near the best there, the lowest few were relaxed in r²SCAN too. Last, two in PBEsol began from the best structure of a nearby charge. That stage found no clearly lower state that is counted. Since the first supercell's size can decide between close structures, one more of them, at a charge of −1, was relaxed in r²SCAN in a larger one too. No clearly lower state came of that.", "An electron that might trap itself beside it wasn't sought.", "Only the nearest neighbours are listed, so longer bonds may be left out.", "Every value leaves out spin–orbit coupling, which in r²SCAN hardly changes the host's gap. It is strong in the 5d shell of Au, so any level or spin that involves that shell is less sure.", "The host was relaxed with its symmetry kept. On a coarser k-mesh that both codes took, VASP's gap with the supercell's PAW files differs from our DFT code's in HSE06 by −0.009 eV (−0.3%), and in DD-RSH-CAM by −0.003 eV (−0.1%).", "DD-RSH-CAM's share of exact exchange comes from the electronic permittivity in r²SCAN, and wasn't made self-consistent. Fitted to the screening in the random-phase approximation on r²SCAN's bands, its inverse range is 1.44 Å⁻¹.", "The search can still miss a lower structure. In 91 settled defects of a random sample, twelve further random starting structures at each charge that they held lowered the least energy at some Fermi level by over 0.1 eV in 11, in r²SCAN's first supercell. The median of those falls was 0.4 eV (17% of the gap), and the largest 1.9 eV. Counting unstable charges too, 27 of 424 states fell by over 0.1 eV. This record's values include no such further random structures.", "To scale any error here, 0.1 eV is 3.1% of this crystal's gap in HSE06. The tests and other runs of ours that the methods' notes cite mostly used earlier builds of the programs."], "on r²SCAN": ["Aligned by the mean electrostatic potential, HSE06's valence-band top lies 0.56 eV below r²SCAN's, and its conduction-band bottom 0.32 eV above r²SCAN's, whose gap is 2.33 eV with the supercell's settings. Unless it is said below, a deep level stays put while those edges move, so its depth changes by that edge's shift.", "With r²SCAN, VASP also relaxed the states that are stable or nearly so in a larger supercell, of 140 atoms whose images lie 12.2 Å apart, and corrected them likewise. That changed their energies by +0.16 eV at +2, +0.08 eV at +1, +0.09 eV at 0, +0.03 eV at −1 and −0.17 eV at −2. The results include those changes, while the structures and the relaxation that follows a capture are the first cell's. Any other charge takes the change of the nearest one that was repeated. Counting from the valence-band top, the first cell alone gave (+1/0) at 0.99 eV; (0/−1) at 1.77 eV; (−1/−2) at 2.54 eV. A still larger cell might move (−1/−2) by up to as much again, either way.", "At a charge of 0, with two unpaired electrons and 71% of the atoms' spin on one Au and two N, it has 4 N at 2.12 to 2.22 Å, where Ga had 4 N at 1.95 Å. At a charge of −1, with one unpaired electron and 67% of the atoms' spin on one Au and two N, it has 4 N at 2.10 to 2.34 Å, where Ga had 4 N at 1.95 Å, and lies 0.4 Å off the site. At a charge of +1, with three unpaired electrons and 84% of the atoms' spin on one Au and four N, it has 4 N at 2.13 Å, where Ga had 4 N at 1.95 Å. At a charge of −2, it has 4 N at 2.15 to 2.42 Å, where Ga had 4 N at 1.95 Å, and lies 0.4 Å off the site.", "At a charge of −1 the defect can capture a hole from the valence-band top, which frees 1.70 eV. The atoms then move, by 2.1 amu^½ Å in mass-weighted distance, and give 0.39 eV to phonons, so the emission peaks at 1.31 eV. Of that relaxation, 0.16 eV is the correction for the cell's size, mostly for the ions' polarisation beyond it. The motion and its forces are only those within the cell. By the forces that set off that motion, the phonons' mean energy is 53 meV, and so the Huang–Rhys factor is 7.4. That makes the band 0.34 eV wide at half its height in the cold, and 0.38 eV at 300 K. The two states' parabolas cross 1.1 eV up, which is the classical barrier to capture without light. Any error in HSE06's gap passes into these energies. Stiff modes rule the phonons' mean energy, so the Huang–Rhys factor is a lower bound. This isn't the light of a transition within Au's own d or f shells, which wasn't calculated. In our tests of an earlier version of this method in GaN, emission peaks were 0.15 to 0.9 eV too low, or 4 to 26% of its gap.", "Where Au has a partly filled d or f shell, its levels are less sure, since r²SCAN misplaces such a shell. The spin isn't settled, since in the first supercell, with no unpaired electrons the charge of 0 lies only about 0.12 eV higher than with two.", "N₂ is taken as no richer than at 1000 K and 1 bar, and all else is at 0 K.", "HSE06 often makes so wide a gap too narrow, by a few tenths of an eV or, in the widest, by over 2 eV, so levels may lie further from one edge or both than is given, and one just inside the true gap may be missed. The edges' error also passes into the formation energies of charged states, and of those with a shallow or localised carrier.", "The chemical potentials rest on energies at 0 K in r²SCAN, by our DFT code, of the elements, the host and any competing phases, each relaxed within its symmetry and searched for lower magnetic states in small cells. Those phases were picked from lists of known and predicted crystals by earlier calculations and learned potentials' estimates, so one may have been missed. Unmeasured cells that seem to be only the host with a little of the guest weren't counted."], "on HSE06": ["Our DFT code then relaxed the perfect cell and eight of the defect's structures in HSE06, on the same lattice. The perfect cell's atoms hardly moved. The valence-band top and the gap of 3.21 eV are HSE06's by our DFT code for the crystal's own cell, whose atoms were relaxed likewise, but on a k-mesh and with its symmetry kept. That hardly changed the gap.", "At each structure's end our DFT code searched for a lower electronic state, with the net spin free. The atoms were held in that search, so it can miss a state that is lower only once they have moved. For the states that count it found none more than 0.03 eV lower.", "At a charge of −1 the defect was also relaxed from the structure and spin that it has in DD-RSH-CAM, which gave no clearly lower state that it holds tightly.", "With r²SCAN, VASP also relaxed the states that are stable or nearly so in a larger supercell, of 140 atoms whose images lie 12.2 Å apart, and corrected them likewise. That changed their energies by +0.16 eV at +2, +0.08 eV at +1, +0.09 eV at 0, +0.03 eV at −1 and −0.17 eV at −2. HSE06 wasn't run in that cell, and its energies at those charges are given the same changes. A still larger cell might move a level by up to as much again, either way. Any other charge takes the change of the nearest one that was repeated.", "As the Fermi level rises through the gap, the defect's charge goes from +1 to 0, then −1, then −2. (+1/0) lies 0.83 eV above the valence-band top and 2.38 eV below the conduction-band bottom. (0/−1) lies 1.55 eV above the valence-band top and 1.67 eV below the conduction-band bottom. (−1/−2) lies 2.20 eV above the valence-band top and 1.01 eV below the conduction-band bottom.", "Counting from the valence-band top, the study from r²SCAN's energies, in the same gap, has (+1/0) at 1.00 eV; (0/−1) at 1.70 eV; (−1/−2) at 2.35 eV.", "At a charge of 0, with two unpaired electrons and 68% of the atoms' spin on one Au and two N, it has 4 N at 2.10 to 2.21 Å, where Ga had 4 N at 1.95 Å. At a charge of +1, with three unpaired electrons and 80% of the atoms' spin on one Au and four N, it has 4 N at 2.12 Å, where Ga had 4 N at 1.95 Å. At a charge of −1, with one unpaired electron and 67% of the atoms' spin on one Au and two N, it has 4 N at 2.08 to 2.32 Å, where Ga had 4 N at 1.95 Å, and lies 0.3 Å off the site. At a charge of −2, it has 4 N at 2.13 to 2.40 Å, where Ga had 4 N at 1.95 Å, and lies 0.4 Å off the site.", "The defect's own relaxation in HSE06 gained 0.04 eV at +2, 0.01 eV at +1, 0.01 eV at 0, 0.02 eV at −1 and 0.02 eV at −2.", "At a charge of 0 the defect can capture an electron from the conduction-band bottom, which frees 1.67 eV. The atoms then move, by 1.7 amu^½ Å in mass-weighted distance, and give 0.41 eV to phonons, so the emission peaks at 1.26 eV. Of that relaxation, 0.16 eV is the correction for the cell's size, mostly for the ions' polarisation beyond it. The motion and its forces are only those within the cell. By the forces that set off that motion, the phonons' mean energy is 68 meV, and so the Huang–Rhys factor is 6.0. That makes the band 0.39 eV wide at half its height in the cold, and 0.42 eV at 300 K. The two states' parabolas cross 0.96 eV up, which is the classical barrier to capture without light. Any error in HSE06's gap passes into these energies. Stiff modes rule the phonons' mean energy, so the Huang–Rhys factor is a lower bound. This isn't the light of a transition within Au's own d or f shells, which wasn't calculated. This hybrid's light, as it's calculated here, wasn't checked against measurement.", "Where Au has a partly filled d or f shell, its levels are less sure, since its starting structures and spins come from semilocal functionals, and a hybrid too can misplace such a shell.", "HSE06 often makes so wide a gap too narrow, by a few tenths of an eV or, in the widest, by over 2 eV, so levels may lie further from one edge or both than is given, and one just inside the true gap may be missed.", "The search can miss holes that are trapped on separate anions, and the hybrid was given a further start for them only where its notes say so, on one choice of atoms. So a state with several holes may lie lower than any here, by some tenths of an eV or more, which would move or add levels on the valence band's side."], "on DD-RSH-CAM": ["Our DFT code then relaxed the perfect cell and eight of the defect's structures in DD-RSH-CAM, on the same lattice. The perfect cell's atoms hardly moved. The valence-band top and the gap of 3.63 eV are DD-RSH-CAM's by our DFT code for the crystal's own cell, whose atoms were relaxed likewise, but on a k-mesh and with its symmetry kept. That hardly changed the gap. DD-RSH-CAM's share of exact exchange falls from 100% at short range to 18% at long range, which is the inverse of the crystal's electronic permittivity, and is half way between at 0.3 Å.", "At each structure's end our DFT code searched for a lower electronic state, with the net spin free. The atoms were held in that search, so it can miss a state that is lower only once they have moved. For the states that count it found none more than 0.03 eV lower.", "At a charge of −1 the defect was also relaxed from the structure and spin that it has in HSE06, which gave no clearly lower state that it holds tightly.", "With r²SCAN, VASP also relaxed the states that are stable or nearly so in a larger supercell, of 140 atoms whose images lie 12.2 Å apart, and corrected them likewise. That changed their energies by +0.16 eV at +2, +0.08 eV at +1, +0.09 eV at 0, +0.03 eV at −1 and −0.17 eV at −2. DD-RSH-CAM wasn't run in that cell, and its energies at those charges are given the same changes. A still larger cell might move a level by up to as much again, either way. Any other charge takes the change of the nearest one that was repeated.", "As the Fermi level rises through the gap, the defect's charge goes from +1 to 0, then −1, then −2. (+1/0) lies 1.25 eV above the valence-band top and 2.38 eV below the conduction-band bottom. (0/−1) lies 1.93 eV above the valence-band top and 1.71 eV below the conduction-band bottom. (−1/−2) lies 2.57 eV above the valence-band top and 1.07 eV below the conduction-band bottom.", "Counting from the valence-band top, the study from r²SCAN's energies, in HSE06's gap of 3.2 eV, has (+1/0) at 1.00 eV; (0/−1) at 1.70 eV; (−1/−2) at 2.35 eV. That puts (+1/0) 2.21 eV, (0/−1) 1.51 eV and (−1/−2) 0.87 eV below HSE06's conduction-band bottom.", "At a charge of 0, with two unpaired electrons and 70% of the atoms' spin on one Au and two N, it has 4 N at 2.11 to 2.23 Å, where Ga had 4 N at 1.95 Å. At a charge of +1, with three unpaired electrons and 82% of the atoms' spin on one Au and four N, it has 4 N at 2.14 Å, where Ga had 4 N at 1.95 Å. At a charge of −1, with one unpaired electron and 82% of the atoms' spin on one Au and two N, it has 4 N at 2.14 to 2.35 Å, where Ga had 4 N at 1.95 Å. At a charge of −2, it has 4 N at 2.16 to 2.39 Å, where Ga had 4 N at 1.95 Å, and lies 0.3 Å off the site.", "The defect's own relaxation in DD-RSH-CAM gained 0.06 eV at +2, 0.01 eV at +1, 0.02 eV at 0, 0.06 eV at −1 and 0.04 eV at −2.", "At a charge of −1 the defect can capture a hole from the valence-band top, which frees 1.93 eV. The atoms then move, by 2.0 amu^½ Å in mass-weighted distance, and give 0.46 eV to phonons, so the emission peaks at 1.47 eV. Of that relaxation, 0.17 eV is the correction for the cell's size, mostly for the ions' polarisation beyond it. The motion and its forces are only those within the cell. By the forces that set off that motion, the phonons' mean energy is 59 meV, and so the Huang–Rhys factor is 7.8. That makes the band 0.39 eV wide at half its height in the cold, and 0.43 eV at 300 K. The two states' parabolas cross 1.2 eV up, which is the classical barrier to capture without light. Any error in DD-RSH-CAM's gap passes into these energies. Stiff modes rule the phonons' mean energy, so the Huang–Rhys factor is a lower bound. This isn't the light of a transition within Au's own d or f shells, which wasn't calculated. This hybrid's light, as it's calculated here, wasn't checked against measurement.", "Where Au has a partly filled d or f shell, its levels are less sure, since its starting structures and spins come from semilocal functionals, and a hybrid too can misplace such a shell.", "The search can miss holes that are trapped on separate anions, and the hybrid was given a further start for them only where its notes say so, on one choice of atoms. So a state with several holes may lie lower than any here, by some tenths of an eV or more, which would move or add levels on the valence band's side."]}, "run_times": ["HSE06 single point, with a search for lower states, in our DFT code (72 atoms): 183 s on 8 vCPUs (AMD EPYC).", "HSE06 relaxation, with a search for lower states, in our DFT code, 2 runs (72 atoms): 93 to 822 s each on 8 vCPUs (AMD EPYC).", "HSE06 band edges of the host in our DFT code (4 atoms): 6 s on 16 vCPUs (AMD EPYC).", "HSE06 relaxation of the host's own cell in our DFT code (4 atoms): 14 s on 8 vCPUs (Intel Xeon).", "HSE06 band edges of the host in our DFT code (4 atoms): 13 s on 8 vCPUs (AMD EPYC).", "HSE06 relaxation, with a search for lower states, in our DFT code, 8 runs (72 atoms): 14 to 70 s each on one H200.", "DD-RSH-CAM single point, with a search for lower states, in our DFT code (72 atoms): 326 s on 8 vCPUs (AMD EPYC).", "DD-RSH-CAM relaxation, with a search for lower states, in our DFT code, 2 runs (72 atoms): 157 to 3,309 s each on 8 vCPUs (AMD EPYC, Intel Xeon).", "DD-RSH-CAM band edges of the host in our DFT code (4 atoms): 7 s on 16 vCPUs (AMD EPYC).", "DD-RSH-CAM relaxation of the host's own cell in our DFT code (4 atoms): 15 s on 8 vCPUs (AMD EPYC).", "DD-RSH-CAM band edges of the host in our DFT code (4 atoms): 21 s on 8 vCPUs (Intel Xeon).", "DD-RSH-CAM relaxation, with a search for lower states, in our DFT code, 8 runs (72 atoms): 42 to 88 s each on one H200.", "HSE06 single point, with a search for lower states, in our DFT code (72 atoms): 22 s on one H200.", "DD-RSH-CAM single point, with a search for lower states, in our DFT code (72 atoms): 38 s on one H200.", "HSE06 single point of a reference in our DFT code, 2 runs (1 to 4 atoms): 36 to 38 s each on 8 vCPUs (AMD EPYC).", "r²SCAN single point, with a search for lower states, in our DFT code, 5 runs (72 atoms): 39 to 308 s each on 8 vCPUs (AMD EPYC, Intel Xeon).", "r²SCAN single point of a reference in our DFT code, 2 runs (1 to 4 atoms): 4 to 6 s each on 8 vCPUs (AMD EPYC, Intel Xeon).", "G₀W₀ of the host in our DFT code (4 atoms): 4 s on 32 vCPUs (AMD EPYC).", "G₀W₀ of a doped supercell in our DFT code (72 atoms): 227 s on 16 vCPUs (Intel Xeon)."]}